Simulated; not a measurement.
{"formula": "Rb2MnCl6", "space_group": "Fm-3m", "property": "band gap and magnetic moments under pressure", "method": {"name": "r²SCAN+U+rVV10 (U = 1.7 eV on Mn), from cells of slightly less and more volume with the shape and atoms relaxed, at 0 K", "program": "dft", "known_error": "In our tests of r²SCAN on nine mostly stiff crystals without moments, the gap's dE/d ln V was on average 1.0 eV from the measured one and its dE/dP 7 meV per GPa, though a soft crystal's error per GPa can be many times that, and those tests say nothing of a magnet's slopes."}, "notes": ["The remaining notes are on the crystal's structure and ground state.", "In our tests on five chlorides and bromides, the gap in r²SCAN with a U was up to 1.5 eV too narrow.", "r²SCAN+U+rVV10 can choose the wrong magnetic order, or give one to a crystal that really has none."], "caution": "Some of these results are doubtful; see the notes after them.", "structure": {"cell": {"a": 9.758}, "sites": [["Rb", "8c", 0.25, 0.25, 0.25], ["Mn", "4a", 0, 0, 0], ["Cl", "24e", 0.235, 0, 0]], "relaxed_in": "r²SCAN+U+rVV10 (U = 1.7 eV on Mn)", "starting_structure": "a measured one from the Crystallography Open Database"}, "values": {"gap_slope_with_pressure_meV_per_GPa": -45.0, "gap_slope_with_log_volume_eV": 0.87, "least_direct_gap_slope_with_log_volume_eV": 0.79, "log_moment_slope_with_log_volume": 0.15, "hydrostatic_bulk_modulus_GPa": 19.3}, "ground_state": {"method": "r²SCAN+U+rVV10", "program": "dft", "energy_above_hull_meV_per_atom": 0, "band_gap_eV": 1.11, "magnetic_order": "antiferromagnetic"}, "notes_on_the_results": {"notes": ["With 2% less and more volume (steps of 0.02 in ln V), and the shape and atoms relaxed, in the same magnetic order, the pressure changes by +0.41 and −0.36 GPa, which is a bulk modulus of 19.3 GPa.", "The r²SCAN+U+rVV10 gap changes by −17 meV when squeezed and by +18 meV when stretched, so dE/d ln V is 0.87 eV and dE/dP is −45.0 meV per GPa.", "The least direct gap changes by −15 meV when squeezed and by +16 meV when stretched, so its dE/d ln V is 0.79 eV and its dE/dP is −40.7 meV per GPa.", "The integral of the spin density's size, which is 0.47 μB per atom, changes by −0.32% when squeezed and by +0.30% when stretched, so d ln m/d ln V is 0.15.", "A slope of under 1 eV in the volume is within the method's error, so even its sign is unsure."]}, "run_times": {"this_property": ["r²SCAN+U+rVV10 relaxation in a fixed cell, 7 runs (18 atoms, 96 k-points, spin-polarised): from 12 s (1 step) to 20 s (3 steps) on 16 vCPUs (AMD EPYC), summing to 1.9 min.", "r²SCAN+U+rVV10 single point with band energies, 3 runs (18 atoms, 96 k-points, bands at 21 k-points, spin-polarised): 13 to 24 s each on 16 vCPUs (AMD EPYC), summing to 53 s.", "Together these used 44 vCPU-minutes."]}}